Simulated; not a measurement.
{"formula": "Ba4Nd4Zn3PtO15", "space_group": "P6_3mc", "property": "Bader charges", "method": {"name": "r²SCAN, with Bader's analysis of the density", "program": "our DFT code", "known_error": "In our tests on ten compounds of lanthanides with 4f in the core, our DFT code's charge on the lanthanide was 0.03 to 0.08 e higher than VASP's, and no other element's differed by more."}, "notes": ["Sites are numbered by element in the order of the structure's list, and are given only where an element's atoms differ by 0.05 e or more.", "A Bader charge is not an oxidation state: in a salt it's usually smaller, and in an alloy it also counts how the atoms share the space.", "Our own script averages the atoms' charges, and gives any maximum of the density on a bond between two like atoms of a non-metal or metalloid to those atoms.", "The values leave out spin–orbit coupling.", "The remaining notes are on the crystal's structure and ground state.", "Nd is calculated as trivalent, with its 4f electrons held in the core, so their moment and levels are left out. Its PAW file is pslibrary's, regenerated with an added f projector that was set by agreement with VASP.", "The gap in r²SCAN is usually too narrow, but the 4f levels that are left out, above all Pr's and Tb's, can really lie inside a wide gap, and make the real one narrower still.", "With spin–orbit coupling a gap in r²SCAN is usually too narrow, so it needn't be nearer the real one than the gap without.", "The ground state's values with spin–orbit coupling are our DFT code's without it, plus the changes that VASP finds in r²SCAN, since our DFT code can't add it with our PAW files that hold 4f electrons in the core."], "caution": "The crystal's structure or ground state is in some doubt; see the notes after the results.", "structure": {"cell": {"a": 11.748, "c": 6.8}, "sites": [["Ba", "2b", "1/3", "2/3", 0], ["Ba", "6c", 0.1726, 0.8274, 0.3161], ["Nd", "2a", 0, 0, 0.4928], ["Nd", "6c", 0.4767, 0.5233, 0.6621], ["Zn", "6c", 0.1716, 0.8284, 0.8325], ["Pt", "2b", "1/3", "2/3", 0.4761], ["O", "6c", 0.0844, 0.9156, 0.7248], ["O", "6c", 0.251, 0.749, 0.6477], ["O", "6c", 0.4161, 0.5839, 0.3161], ["O", "12d", 0.0577, 0.3943, 0.9601]], "relaxed_in": "r²SCAN", "starting_structure": "a measured one from the Crystallography Open Database"}, "values": {"mean_charges_e": {"Ba": 1.56, "Nd": 2.17, "Zn": 1.22, "Pt": 1.49, "O": -1.34}, "charges_of_unlike_sites_e": {"O1": -1.4, "O2": -1.27, "O3": -1.23, "O4": -1.4}, "mean_basin_volumes_Å3": {"Ba": 23.0, "Nd": 16.0, "Zn": 10.7, "Pt": 11.7, "O": 13.8}}, "ground_state": {"method": "r²SCAN", "program": "our DFT code", "energy_above_hull_meV_per_atom": 0, "magnetic_order_without_4f_moments": "none"}, "notes_on_the_results": {"notes": ["The remaining notes are on the crystal's structure and ground state.", "The ground state's band edges weren't searched for again with spin–orbit coupling, so its gap with that may be too wide."]}, "run_times": {"this_property": ["Our DFT code, r²SCAN single point with Bader charges (54 atoms, 96 k-points): 76 s on 16 vCPUs (AMD EPYC)."]}}